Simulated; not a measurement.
{"formula": "C7H14Cl2N6OS2", "space_group": "P-1", "property": "electric field gradients and quadrupole couplings", "method": {"name": "r²SCAN+rVV10", "program": "dft", "known_error": "In our tests on 74 crystals, 83 quadrupole couplings of various elements lay typically 10% from the measured ones, and within 25% four times in five, though small ones can be far off."}, "notes": ["The gradients are for atoms at rest. Vzz is the tensor's principal value of largest size. A coupling is the size of eQVzz/h, for the isotope's tabulated quadrupole moment Q (Stone, IAEA, INDC(NDS)-0833, 2021). A site's number counts its element's sites in the structure's order.", "Our tests had no ²H, and no ¹⁴N in a molecule. Where water or a CH₃, NH₃ or NH₄ group turns, a measured coupling is an average, and can be far smaller.", "The remaining notes are on the crystal's structure and ground state.", "In a crystal of molecules, the gap in r²SCAN+rVV10 was typically 35 to 45% narrower than by G₀W₀ in our tests."], "caution": "Some of these results are doubtful; see the notes after them.", "values": {"sites": {"C1": {"Vzz_1e21_V_per_m2": 3.56, "asymmetry": 0.22}, "C2": {"Vzz_1e21_V_per_m2": 3.65, "asymmetry": 0.23}, "C3": {"Vzz_1e21_V_per_m2": -2.17, "asymmetry": 0.6}, "C4": {"Vzz_1e21_V_per_m2": -2.02, "asymmetry": 0.47}, "C5": {"Vzz_1e21_V_per_m2": 2.69, "asymmetry": 0.36}, "C6": {"Vzz_1e21_V_per_m2": 4.28, "asymmetry": 0.08}, "C7": {"Vzz_1e21_V_per_m2": 2.62, "asymmetry": 0.32}, "H1": {"Vzz_1e21_V_per_m2": 2.79, "asymmetry": 0.03, "isotope": "2H", "quadrupole_coupling_size_MHz": 0.193, "highest_NQR_line_MHz": 0.146}, "H2": {"Vzz_1e21_V_per_m2": 2.82, "asymmetry": 0.05, "isotope": "2H", "quadrupole_coupling_size_MHz": 0.195, "highest_NQR_line_MHz": 0.148}, "H3": {"Vzz_1e21_V_per_m2": 2.85, "asymmetry": 0.18, "isotope": "2H", "quadrupole_coupling_size_MHz": 0.197, "highest_NQR_line_MHz": 0.157}, "H4": {"Vzz_1e21_V_per_m2": 2.73, "asymmetry": 0.09, "isotope": "2H", "quadrupole_coupling_size_MHz": 0.189, "highest_NQR_line_MHz": 0.146}, "H5": {"Vzz_1e21_V_per_m2": 2.87, "asymmetry": 0.18, "isotope": "2H", "quadrupole_coupling_size_MHz": 0.198, "highest_NQR_line_MHz": 0.158}, "H6": {"Vzz_1e21_V_per_m2": 2.64, "asymmetry": 0.09, "isotope": "2H", "quadrupole_coupling_size_MHz": 0.182, "highest_NQR_line_MHz": 0.141}, "H7": {"Vzz_1e21_V_per_m2": 2.75, "asymmetry": 0.09, "isotope": "2H", "quadrupole_coupling_size_MHz": 0.19, "highest_NQR_line_MHz": 0.147}, "H8": {"Vzz_1e21_V_per_m2": 2.67, "asymmetry": 0.18, "isotope": "2H", "quadrupole_coupling_size_MHz": 0.184, "highest_NQR_line_MHz": 0.147}, "H9": {"Vzz_1e21_V_per_m2": 3.21, "asymmetry": 0.12, "isotope": "2H", "quadrupole_coupling_size_MHz": 0.222, "highest_NQR_line_MHz": 0.173}, "H10": {"Vzz_1e21_V_per_m2": 2.69, "asymmetry": 0.19, "isotope": "2H", "quadrupole_coupling_size_MHz": 0.186, "highest_NQR_line_MHz": 0.148}, "H11": {"Vzz_1e21_V_per_m2": 3.0, "asymmetry": 0.17, "isotope": "2H", "quadrupole_coupling_size_MHz": 0.207, "highest_NQR_line_MHz": 0.164}, "H12": {"Vzz_1e21_V_per_m2": 3.08, "asymmetry": 0.17, "isotope": "2H", "quadrupole_coupling_size_MHz": 0.213, "highest_NQR_line_MHz": 0.169}, "H13": {"Vzz_1e21_V_per_m2": 3.39, "asymmetry": 0.19, "isotope": "2H", "quadrupole_coupling_size_MHz": 0.234, "highest_NQR_line_MHz": 0.187}, "H14": {"Vzz_1e21_V_per_m2": 3.32, "asymmetry": 0.13, "isotope": "2H", "quadrupole_coupling_size_MHz": 0.23, "highest_NQR_line_MHz": 0.18}, "O": {"Vzz_1e21_V_per_m2": -15.1, "asymmetry": 0.99, "isotope": "17O", "quadrupole_coupling_size_MHz": 9.35, "highest_NQR_line_MHz": 2.48}, "N1": {"Vzz_1e21_V_per_m2": -10.7, "asymmetry": 0.13, "isotope": "14N", "quadrupole_coupling_size_MHz": 5.31, "highest_NQR_line_MHz": 4.15}, "N2": {"Vzz_1e21_V_per_m2": -10.9, "asymmetry": 0.06, "isotope": "14N", "quadrupole_coupling_size_MHz": 5.4, "highest_NQR_line_MHz": 4.13}, "N3": {"Vzz_1e21_V_per_m2": -5.15, "asymmetry": 0.71, "isotope": "14N", "quadrupole_coupling_size_MHz": 2.54, "highest_NQR_line_MHz": 2.36}, "N4": {"Vzz_1e21_V_per_m2": -5.49, "asymmetry": 0.58, "isotope": "14N", "quadrupole_coupling_size_MHz": 2.71, "highest_NQR_line_MHz": 2.43}, "N5": {"Vzz_1e21_V_per_m2": -6.81, "asymmetry": 0.45, "isotope": "14N", "quadrupole_coupling_size_MHz": 3.37, "highest_NQR_line_MHz": 2.9}, "N6": {"Vzz_1e21_V_per_m2": -5.89, "asymmetry": 0.55, "isotope": "14N", "quadrupole_coupling_size_MHz": 2.91, "highest_NQR_line_MHz": 2.59}, "S1": {"Vzz_1e21_V_per_m2": -25.2, "asymmetry": 0.76, "isotope": "33S", "quadrupole_coupling_size_MHz": 42.3, "highest_NQR_line_MHz": 23.1}, "S2": {"Vzz_1e21_V_per_m2": -25.0, "asymmetry": 0.76, "isotope": "33S", "quadrupole_coupling_size_MHz": 41.9, "highest_NQR_line_MHz": 22.9}, "Cl1": {"Vzz_1e21_V_per_m2": 1.71, "asymmetry": 0.21, "Vzz_axis": "at 47° to the line to its nearest atom, an H", "isotope": "35Cl", "quadrupole_coupling_size_MHz": 3.37, "highest_NQR_line_MHz": 1.7}, "Cl2": {"Vzz_1e21_V_per_m2": -2.87, "asymmetry": 0.44, "Vzz_axis": "at 87° to the line to its nearest atom, an H", "isotope": "35Cl", "quadrupole_coupling_size_MHz": 5.68, "highest_NQR_line_MHz": 2.93}}}, "structure": {"cell": {"a": 6.641, "b": 8.841, "c": 12.843, "alpha": 104.01, "beta": 97.14, "gamma": 109.9}, "sites": [["C", "2i", -0.0028, 0.2976, 0.0458], ["C", "2i", 0.0449, 0.2923, 0.9446], ["C", "2i", 0.0648, 0.8606, 0.1399], ["C", "2i", 0.16, 0.8489, 0.9457], ["C", "2i", 0.2775, 0.0061, 0.3558], ["C", "2i", 0.2821, 0.4796, 0.3408], ["C", "2i", 0.3149, 0.6856, 0.7882], ["H", "2i", 0.0773, 0.4114, 0.1151], ["H", "2i", 0.1619, 0.4015, 0.931], ["H", "2i", 0.145, 0.1524, 0.4487], ["H", "2i", 0.1539, 0.5229, 0.3154], ["H", "2i", 0.1937, 0.6321, 0.6246], ["H", "2i", 0.2667, 0.3646, 0.2783], ["H", "2i", 0.2613, 0.4513, 0.4176], ["H", "2i", 0.3415, 0.5109, 0.6598], ["H", "2i", 0.4214, 0.2, 0.5004], ["H", "2i", 0.3947, 0.9421, 0.6152], ["H", "2i", 0.4496, 0.5418, 0.8539], ["H", "2i", 0.4404, 0.8796, 0.2706], ["H", "2i", 0.469, 0.7292, 0.9454], ["H", "2i", 0.4985, 0.6496, 0.2955], ["O", "2i", 0.4949, 0.6105, 0.361], ["N", "2i", 0.2021, 0.9998, 0.1253], ["N", "2i", 0.2534, 0.9927, 0.0277], ["N", "2i", 0.2807, 0.6038, 0.6838], ["N", "2i", 0.2834, 0.1277, 0.4395], ["N", "2i", 0.4071, 0.6451, 0.8687], ["N", "2i", 0.4516, 0.9758, 0.3369], ["S", "2i", 0.0117, 0.8716, 0.2727], ["S", "2i", 0.2322, 0.8577, 0.8182], ["Cl", "2i", 0.1025, 0.7548, 0.5122], ["Cl", "2i", 0.4655, 0.6772, 0.1386]], "relaxed_in": "r²SCAN+rVV10", "starting_structure": "a measured one from the Crystallography Open Database"}, "ground_state": {"method": "r²SCAN+rVV10", "program": "dft", "energy_above_hull_meV_per_atom": 212, "magnetic_order": "none"}, "notes_on_the_results": {"notes": ["By Löwdin's projections, Cl1's p orbital along the axis of Vzz holds 1.86 electrons, and the two across it 1.91 each on average; Cl2's p orbital along the axis of Vzz holds 1.94 electrons, and the two across it 1.87 each on average. These counts move charge from anions to cations, so they compare only between sites with like neighbours, and to about 0.03 electron. In our tests an imbalance of under 0.2 electron followed the gradient poorly.", "Where the asymmetry is near 1, Vzz's sign and axis say little.", "The remaining notes are on the crystal's structure and ground state.", "Its volume ends 5% smaller than in the measured structure from which it began. The calculation leaves out thermal and zero-point expansion."]}, "run_times": {"this_property": ["r²SCAN+rVV10 single point with electric field gradients (64 atoms, 72 k-points): 25 s on 16 vCPUs (AMD EPYC).", "r²SCAN+rVV10 single point (64 atoms, 72 k-points): 72 s on 16 vCPUs (Intel Xeon).", "Together these used 26 vCPU-minutes."]}}